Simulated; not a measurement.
{"material": "amorphous Si₅₇Mg₄₃ oxide", "family": "silicate glasses and oxynitrides", "design": {"base": "Si", "second": "Mg", "second_percent": 43, "third": null, "third_percent": 0, "fourth": null, "fourth_percent": 0, "nitrogen": 0}, "nominal_atomic_percent": {"Mg": 16.73, "O": 61.09, "Si": 22.18}, "method": "One cell of this glass, which learned potentials quenched from the melt and DFT then relaxed. One cell's values scatter about the glass's. Springs kept the hot anions from pairing. So fast a quench leaves more disorder than a real glass has, and the composition may really crystallise or unmix. VASP then calculated the cells in r²SCAN+rVV10 at one k-point, without spin. A learned potential proposes how the ions follow a strain or a field, and directions in which it slides are pinned. That can leave one cell's modulus a fifth too high. The moduli are Voigt's averages, an upper bound. Neighbours are counted within 1.32 times the cation's usual distance to its three nearest anions, and their means are over the cations. The mean bond length averages each kind of bond's median. The formation energy is from the elements' crystals and molecules, with no correction. The electrons' responses are plain r²SCAN's. The spectrum is of independent electrons on a finer mesh, with the empty bands raised by HSE06's shift. Tauc's line is fitted where α is 30,000 to 200,000 per cm, and no gap is given where it ends well below the cells' lowest transitions. The index is at 633 nm, from ε∞ in a finite field, with that spectrum's dispersion.", "check_against_measurements": {"summary": "Against measurements on dense films and bulk glasses of oxides and oxynitrides, this method's mean error, and its root-mean-square error in a change, were: density 1% low and 5% (45 cases); Young's modulus 18% low and 21% (29 cases); index 1% high and 3% (34 cases); dielectric constant κ 3% low and 37% (76 cases); Tauc gap 13% low and 23% (31 cases, and 1 with no value). Over amorphous materials of all sorts, they were 1% high and 2% for 50 bond lengths, and 1% high and 13% for 53 coordination numbers. No formation energy or thermal conductivity was compared.", "properties": {"density": {"bar": "met", "least_change_taken_as_resolved": "12%"}, "Young's modulus": {"bar": "missed, with an error in a change of 21% (23% among films), against a bar of 11% and 64% for predicting no change", "least_change_taken_as_resolved": "26%"}, "refractive index": {"bar": "missed, with an error in a change of 4.1% among films, against a bar of 3.5% and 19% for predicting no change", "least_change_taken_as_resolved": "7%"}, "dielectric constant κ": {"bar": "missed, with an error in a change of 37% (45% among films), against a bar of 15% and 90% for predicting no change", "least_change_taken_as_resolved": "57%"}, "Tauc gap": {"bar": "missed, with an error in a change of 23%, against a bar of 9% and 39% for predicting no change", "least_change_taken_as_resolved": "26%"}, "mean bond length": {"bar": "missed, with an error in a change of 2.7% among films, against a bar of 2% and 22% for predicting no change", "least_change_taken_as_resolved": "4%"}, "mean coordination number": {"bar": "missed, with an error in a change of 13% (15% among films), against a bar of 10% and 69% for predicting no change", "least_change_taken_as_resolved": "17%"}}}, "atoms_in_the_cell": {"Mg": 17, "O": 61, "Si": 22}, "density_g_per_cm3": 2.601, "youngs_modulus_gpa": 86.8, "mean_coordination": 4.282, "mean_bond_length_angstrom": 1.812, "formation_energy_ev_per_atom": -2.982, "bulk_modulus_gpa": 71.446, "shear_modulus_gpa": 33.448, "failures": [], "structure_from_the_learned_potential": {"cubic_cell_side_angstrom": 10.874, "positions_angstrom": {"Mg": [[7.581, 5.453, 3.607], [5.511, 10.13, 7.53], [1.677, 9.84, 3.096], [2.104, 2.11, 8.5], [2.303, 2.798, 1.517], [7.042, 4.083, 0.806], [7.834, 2.205, 8.002], [10.011, 9.631, 1.956], [5.453, 1.44, 1.806], [7.066, 2.702, 4.507], [0.773, 10.141, 5.94], [2.259, 9.794, 8.41], [10.569, 3.166, 9.927], [3.789, 0.153, 4.658], [6.834, 9.712, 10.794], [9.912, 3.43, 2.46], [6.271, 6.973, 0.691]], "O": [[5.101, 2.9, 5.165], [6.97, 0.67, 0.675], [1.422, 8.075, 9.711], [3.334, 6.926, 5.739], [7.879, 5.773, 1.574], [4.622, 4.502, 9.248], [0.396, 0.081, 4.151], [6.386, 0.994, 3.513], [4.275, 0.194, 0.785], [0.881, 3.706, 8.459], [3.044, 0.453, 9.275], [0.717, 2.486, 2.736], [1.525, 6.73, 1.245], [8.904, 9.365, 0.361], [9.703, 1.85, 8.579], [6.965, 6.831, 4.705], [2.46, 1.552, 4.509], [9.778, 6.901, 0.088], [4.789, 0.623, 6.294], [5.845, 2.65, 7.691], [5.416, 5.239, 0.686], [2.882, 4.208, 0.422], [10.751, 2.437, 5.19], [7.315, 0.294, 7.663], [2.546, 9.471, 5.201], [0.291, 8.377, 2.906], [3.328, 2.738, 7.242], [8.709, 0.172, 2.56], [7.434, 8.98, 6.331], [10.09, 4.584, 6.543], [7.164, 9.239, 3.707], [3.684, 9.991, 2.94], [4.9, 2.079, 10.168], [7.327, 7.792, 10.125], [1.538, 6.308, 3.921], [1.09, 0.649, 7.437], [3.831, 8.984, 7.481], [0.454, 6.22, 8.098], [1.187, 1.979, 10.712], [1.765, 4.909, 6.162], [9.699, 1.302, 0.44], [9.834, 4.26, 0.546], [8.922, 4.024, 4.109], [3.537, 6.61, 10.385], [9.748, 10.429, 7.089], [8.194, 2.789, 6.155], [5.106, 8.786, 5.268], [4.13, 2.689, 2.553], [0.945, 8.734, 7.323], [2.942, 8.83, 0.748], [9.716, 8.199, 8.843], [7.107, 3.396, 9.756], [8.281, 0.251, 5.121], [5.554, 8.758, 1.228], [5.489, 10.335, 9.481], [10.298, 5.869, 2.487], [0.757, 10.572, 1.346], [3.579, 4.796, 4.159], [0.115, 10.67, 9.604], [8.055, 2.692, 1.877], [6.157, 4.133, 3.345]], "Si": [[0.732, 6.857, 2.66], [0.636, 4.807, 7.324], [9.447, 5.718, 1.089], [0.912, 1.653, 4.163], [6.657, 8.329, 4.998], [4.629, 2.205, 6.597], [9.529, 3.453, 5.538], [4.181, 9.554, 1.488], [10.534, 0.531, 8.188], [8.329, 1.219, 1.288], [8.195, 10.417, 6.588], [2.562, 5.708, 5.026], [3.616, 8.495, 5.962], [0.329, 0.633, 0.137], [2.326, 7.5, 0.072], [4.039, 5.069, 10.686], [5.595, 3.228, 9.206], [0.364, 7.769, 8.444], [8.908, 8.083, 10.244], [4.646, 3.665, 3.747], [4.43, 0.516, 10.036], [7.56, 10.795, 3.722]]}}, "structure_relaxed_by_dft": {"cubic_cell_side_angstrom": 10.862, "positions_angstrom": {"Mg": [[7.571, 5.436, 3.596], [5.495, 10.124, 7.539], [1.681, 9.842, 3.108], [2.103, 2.118, 8.507], [2.303, 2.783, 1.508], [7.038, 4.084, 0.798], [7.822, 2.196, 7.997], [10.007, 9.631, 1.968], [5.445, 1.442, 1.802], [7.062, 2.693, 4.504], [0.776, 10.141, 5.931], [2.253, 9.805, 8.393], [10.555, 3.169, 9.919], [3.811, 0.153, 4.639], [6.829, 9.698, 10.777], [9.897, 3.414, 2.444], [6.26, 6.97, 0.682]], "O": [[5.098, 2.884, 5.157], [6.954, 0.663, 0.671], [1.402, 8.066, 9.707], [3.331, 6.916, 5.743], [7.872, 5.771, 1.567], [4.611, 4.5, 9.229], [0.38, 0.084, 4.149], [6.363, 0.984, 3.507], [4.261, 0.2, 0.794], [0.878, 3.704, 8.451], [3.041, 0.463, 9.267], [0.719, 2.488, 2.732], [1.528, 6.726, 1.252], [8.902, 9.365, 0.364], [9.689, 1.847, 8.572], [6.957, 6.806, 4.699], [2.465, 1.534, 4.497], [9.777, 6.9, 0.083], [4.78, 0.615, 6.292], [5.838, 2.636, 7.683], [5.407, 5.232, 0.682], [2.868, 4.203, 0.417], [10.751, 2.441, 5.195], [7.305, 0.276, 7.671], [2.548, 9.466, 5.193], [0.295, 8.377, 2.913], [3.322, 2.742, 7.244], [8.696, 0.182, 2.557], [7.448, 8.953, 6.314], [10.069, 4.586, 6.536], [7.161, 9.217, 3.696], [3.687, 9.963, 2.944], [4.906, 2.083, 10.165], [7.32, 7.785, 10.112], [1.544, 6.299, 3.919], [1.1, 0.652, 7.434], [3.823, 8.983, 7.48], [0.45, 6.219, 8.081], [1.19, 1.982, 10.691], [1.757, 4.893, 6.149], [9.692, 1.308, 0.439], [9.824, 4.255, 0.544], [8.911, 4.004, 4.097], [3.525, 6.604, 10.362], [9.741, 10.418, 7.077], [8.184, 2.774, 6.151], [5.106, 8.776, 5.265], [4.12, 2.68, 2.543], [0.951, 8.735, 7.311], [2.939, 8.829, 0.732], [9.698, 8.2, 8.822], [7.106, 3.403, 9.743], [8.26, 0.251, 5.118], [5.554, 8.749, 1.222], [5.476, 10.319, 9.48], [10.285, 5.867, 2.489], [0.765, 10.57, 1.355], [3.581, 4.788, 4.16], [0.119, 10.655, 9.593], [8.039, 2.693, 1.869], [6.153, 4.117, 3.338]], "Si": [[0.731, 6.854, 2.666], [0.631, 4.804, 7.314], [9.443, 5.719, 1.085], [0.911, 1.652, 4.158], [6.654, 8.308, 4.99], [4.619, 2.2, 6.592], [9.518, 3.445, 5.534], [4.177, 9.541, 1.485], [10.525, 0.53, 8.176], [8.316, 1.218, 1.279], [8.186, 10.397, 6.584], [2.563, 5.699, 5.025], [3.612, 8.486, 5.959], [0.334, 0.634, 0.137], [2.317, 7.496, 0.069], [4.028, 5.065, 10.668], [5.59, 3.23, 9.192], [0.361, 7.768, 8.429], [8.902, 8.082, 10.228], [4.639, 3.652, 3.741], [4.424, 0.522, 10.035], [7.545, 10.777, 3.716]]}}, "run_times": ["melt and quench on the learned potential PET-MAD-S 1.6, 6 runs (98 to 100 atoms): 5,175 to 6,901 s each on 4 vCPUs (AMD EPYC).", "r²SCAN+rVV10 relaxation in VASP, 6 runs (98 to 100 atoms): 202 to 450 s each on 16 vCPUs (AMD EPYC, Intel Xeon).", "r²SCAN response to a field in VASP, 4 runs (98 to 100 atoms): 485 to 956 s each on 16 vCPUs (AMD EPYC, Intel Xeon).", "r²SCAN+rVV10 force constants in VASP, 4 runs (98 to 100 atoms): 389 to 696 s each on 16 vCPUs (AMD EPYC, Intel Xeon).", "r²SCAN+rVV10 elastic constants in VASP, 6 runs (98 to 100 atoms): 620 to 984 s each on 16 vCPUs (AMD EPYC, Intel Xeon).", "HSE06 levels in VASP, 4 runs (98 to 100 atoms): 87 to 128 s each on 16 vCPUs (AMD EPYC, Intel Xeon).", "r²SCAN optical spectrum in VASP, 4 runs (98 to 100 atoms): 309 to 447 s each on 16 vCPUs (AMD EPYC, Intel Xeon)."]}